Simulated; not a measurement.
{"formula": "ZnMnS2", "space_group": "R3m", "property": "refractive index and optical absorption", "method": {"name": "r²SCAN by independent particles, moved to HSE06's gap, without excitons, local fields, phonons or spin–orbit coupling", "program": "dft", "known_error": "We have no test on magnets, and in our tests on 54 other crystals with direct gaps over 1.2 eV, it missed the refractive index measured below the gap by 3% on average."}, "notes": ["In a magnet one shift for all transitions is crude, and those within an ion's own shell, which colour many such crystals, are missing. Its magnetic order, with its orbitals, has less symmetry than the given structure, and so adds to any difference between polarisations. Domains, or warmth, would average that part out.", "The onsets share the error of HSE06's gap. In our tests on eight chalcogenides of divalent manganese, HSE06 missed the measured gap by 0.3 eV on average, and was about 1 eV too narrow in the one oxide.", "The remaining notes are on the crystal's structure and ground state.", "r²SCAN can choose the wrong magnetic order, or give one to a crystal that really has none."], "caution": "Some of these results are doubtful; see the notes after them.", "values": {"refractive_index_at_long_wavelengths": 2.31, "electronic_permittivity": 5.32, "refractive_index_at_589_nm": 2.42, "refractive_index_at_589_nm_by_polarisation": {"across c": 2.43, "along c": 2.39}, "birefringence_at_long_wavelengths": 0.049, "birefringence_at_589_nm": 0.068, "abbe_number": 15, "onset_of_direct_absorption_at_1_per_μm_eV": 3.36, "onset_above_band_gap_eV": 0.25, "onset_of_direct_absorption_at_10_per_μm_eV": 3.78, "direct_absorption_at_589_nm_per_μm": 0, "efficiency_of_an_ideal_solar_cell_0.5_μm_thick_by_direct_absorption_percent": 2.1}, "structure": {"cell": {"a": 3.85, "c": 19.146}, "sites": [["Zn", "3a", 0, 0, 0], ["Mn", "3a", 0, 0, 0.4995], ["S", "3a", 0, 0, 0.3733], ["S", "3a", 0, 0, 0.8779]], "relaxed_in": "r²SCAN", "starting_structure": "a calculated one from the Alexandria database"}, "ground_state": {"method": "r²SCAN", "program": "dft", "energy_above_hull_meV_per_atom": 16, "magnetic_order": "antiferromagnetic"}, "notes_on_the_results": {"notes": ["Every transition is moved up by 0.90 eV, which makes the least direct gap 3.16 eV, as in HSE06. The band gap in HSE06 is 3.12 eV, and without phonons nothing is absorbed between the two.", "The transition across r²SCAN's least direct gap is forbidden or nearly so: its Kane energy 2|p|²/m is under 0.01 eV. The first transition at that point whose mean Kane energy is 1 eV or more lies 0.33 eV higher.", "Some polarisation reaches 1 per μm at 3.21 eV, and at 3.47 eV all of them do, a spread of 0.26 eV. By axis, it is first reached at 3.37 eV across c and 3.34 eV along c.", "Up to 10 eV, the mean ε₂, smoothed by 0.1 eV, has peaks of 7.2 at 7.0 eV and 7.1 at 8.5 eV.", "Sunlight (AM1.5G) offers 1.3 mA/cm² above the band gap of 3.12 eV, of which a film 500 nm thick on a mirror, with no reflection at its front, absorbs 0.8. With only the radiative loss of a perfect absorber with that gap, a film's efficiency would be 2.1%.", "The order of its spins splits polarisations that the given structure makes alike, so the spread of the onsets is unsure, and the birefringence may owe something to that order.", "The remaining notes are on the crystal's structure and ground state.", "A non-collinear magnetic order, of which none was calculated, is likely to be lower.", "In its magnetic order, a distortion shifts atoms by up to 0.02 Å, which is averaged out in the structure that is given.", "Without a U, the gap in r²SCAN of a compound with moments on an open d shell can be several times too narrow."]}, "run_times": {"this_property": ["HSE06 single point with band energies (16 atoms, 3×3×3 k-mesh, bands at 6 k-points, spin-polarised): 2.4 min on 16 vCPUs (Intel Xeon).", "r²SCAN single point with independent-particle optics (16 atoms, 128 k-points, 64-point k-mesh for the optics, 161 bands, k·p interpolation between the k-points, spin-polarised): 2.0 min on 16 vCPUs (Intel Xeon).", "r²SCAN single point with independent-particle optics (16 atoms, 128 k-points, 1 k-point for the optics, 47 empty bands, spin-polarised): 92 s on 16 vCPUs (Intel Xeon).", "Together these used 94 vCPU-minutes."]}}